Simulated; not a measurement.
{"property": "hyperfine couplings of a paramagnetic defect, as ESR and ENDOR would see them", "host": "rock-salt MgO", "formula": "MgO", "defect": "Re on a site of Mg", "symbol": "Re_Mg", "charge": 3, "spin_S": "1", "method": "Every coupling is calculated by DFT, and not measured, in the plane-wave PAW program VASP 6.6.1 (a patched build), with the tensors as in Szász, Hornos, Marsman and Gali (Phys. Rev. B 88, 075202). Each is under its method's name: the screened hybrid HSE06; DD-PBE0, an unscreened hybrid with a share of 1/ε∞ = 0.333 of exact exchange (with ε∞ from r²SCAN in our DFT code); the meta-GGA r²SCAN; or the GGA PBEsol. With less exact exchange a trapped carrier tends to spread further. The cell has 160 sites, on r²SCAN's lattice from our DFT code, with the Γ point alone, a cutoff of 405 eV and the PAW files Mg_pv, O and Re_pv. The starting structure and the spin came from an earlier search over sites, shapes and spins, in r²SCAN and HSE06 in our DFT code. HSE06 relaxed it at that spin, aiming at forces under 0.05 eV/Å. Each method was then made self-consistent at that one structure and spin, from HSE06's orbitals. The contact term includes VASP's perturbative term for the core's polarisation at O and Re, which VASP finds with a GGA's potential in every method. It leaves out the frozen core's polarisation at Mg. No quadrupole coupling is given for Re, as the field gradient there depends too much on the PAW file or on spin–orbit coupling. No zero-field splitting is given, since this method can't give one for spins on heavier atoms or on separate anions. The calculation is scalar-relativistic, with no spin–orbit coupling, and so has no g shift and no orbital term. It has no vibrations either. Nuclear spins, moments and abundances are from EasySpin's table, after Stone (IAEA INDC(NDS)-0658 and 0650).", "lab_check": "For transition-metal guests' own nuclei, the method missed its check against 28 measured couplings: HSE06's median error in a coupling's size was 39%, with 8 within 30%. DD-PBE0's was 39%, r²SCAN's 51% and PBEsol's 48%. Even the 16 d³ and d⁵ ions of V to Fe, which have little orbital moment, were all too small in size in HSE06, by 30 to 57%. The 5 d⁷ and d⁸ ions of Co, Ni and Cu, whose orbital term is left out, were all too large, by 15 to 216%. For nuclei other than transition-metal guests' own, the method passed its check against 73 measured couplings of 45 centres: HSE06's median error in a coupling's size was 7%, with 65 within 30%. DD-PBE0's was 7%, r²SCAN's 10% and PBEsol's 19%. HSE06's median error in 16 measured quadrupole couplings' sizes was 8%, and 58 of 71 centres had the point group of their source's model. Signs weren't checked, and many of the measured values were read from abstracts or from others' tables. Another 8 measured centres have no finished calculation.", "known_error": "In tests in HSE06 on a few centres, the largest coupling of the atom with the most spin changed by up to 7% in a cell twice as large (5 centres, in SiC, AlN, Si₃N₄ and HfO₂), by up to 3% with a higher cutoff and finer grids (9 centres), and by under 1% when relaxed further (10). In the first two of those tests, weaker couplings changed by up to 11% and 6%. All of those were at the Γ point. For five more centres in smaller cells of InGaZnO₄, In₂O₃ and ZnO, three of them at a mean-value point, the higher cutoff and finer grids changed none by over 4%. In narrower gaps the spin reaches further, and the errors are larger: for Se⁺ in Si, in PBEsol, 512 sites on a mesh changed the nearest Si's coupling by about 20%, and a weaker one by over a factor of two. Each PAW file was tested on a few small radicals or free ions, against all-electron X2C in PySCF in the same functional, with the coupling's operator by our own code. Each isotope below has VASP's error in a for the worst test with s-like spin, and for the worst with pure p or d spin, whose a comes from polarisation alone, where there was such a test. Those errors are percentages of the all-electron HSE06 value, and a positive one lies on the side away from zero. With p or d spin, much of r²SCAN's and PBEsol's difference from HSE06 in a is this error in the core's treatment, so b and the atoms' spins compare the functionals more fairly. The field gradients weren't tested in that way. Quadrupole couplings of B, Zn, Ga, Ge and In may be somewhat off. Searching 47 defects again, with three times the random moves, found a state that was over 0.1 eV lower at 5 of their 154 stable charges (3%), all in oxides.", "definitions": "Couplings are for H = S·A·I, with the state's whole spin S, and include the sign of the isotope's magnetic moment. The isotropic part a is the contact term. The axial part b is half of the dipolar principal value of largest size, so an axial tensor has a + 2b along its axis and a − b across it. At g = 2, 28.0 MHz splits a line by 1 mT. Vzz is the electric field gradient's principal value of largest size, and η is |Vxx − Vyy|/|Vzz|. In the methods other than HSE06, b and Vzz are from the principal values whose axes lie nearest to HSE06's. An atom's spin is the net spin, in electrons, of all the space that is nearer to it than to any other atom, so a vacancy's is shared among its neighbours. The parts by angular momentum are those within its PAW sphere, which misses much of a diffuse orbital and can take in some of a neighbour's. Places are in Å from the defect's middle. They and the axes are in the Cartesian frame of the primitive cell below. A small v is a vacancy.", "notes": ["Spin lies in the d shell of Re. Except in high-spin d⁵ and octahedral d³, the missing orbital term can change its couplings by up to a factor of three, or even their sign.", "No a is given for Re. ", "Re's b may be too large, through its PAW file."], "structure_in_HSE06": {"in_words": "One Re lies on a 6-fold site of Mg, with 6 O at 1.95 to 2.02 Å.", "atoms_as_element_x_y_z_spin": ["Re 0.00 0.00 0.00 1.46", "O -1.95 0.00 0.00 0.07", "O 1.95 0.00 0.00 0.07", "O 0.00 1.95 0.00 0.07", "O 0.00 -1.95 0.00 0.07", "O 0.00 0.00 -2.02 0.12", "O 0.00 0.00 2.02 0.12"]}, "spin_on_all_atoms_by_element": {"HSE06": {"Mg": 0.02, "O": 0.52, "Re": 1.46}, "DD-PBE0": {"Mg": 0.01, "O": 0.5, "Re": 1.49}, "r²SCAN": {"Mg": 0.03, "O": 0.55, "Re": 1.43}, "PBEsol": {"Mg": 0.04, "O": 0.61, "Re": 1.34}}, "isotopes": {"¹⁸⁷Re": {"I": "5/2", "γ/2π_MHz/T": 9.817, "Q_barn": 2.07, "natural_abundance_percent": 62.6, "tests_on_radicals": {"with pure d spin": {"all_electron_a_in_HSE06_MHz": -1908, "VASP's_error_percent": {"HSE06": -3, "r²SCAN": 2, "PBEsol": 18}}}}, "¹⁷O": {"I": "5/2", "γ/2π_MHz/T": -5.774, "Q_barn": -0.0256, "natural_abundance_percent": 0.038, "tests_on_radicals": {"with s-like spin": {"all_electron_a_in_HSE06_MHz": -275, "VASP's_error_percent": {"HSE06": 3, "r²SCAN": 15, "PBEsol": 6}}, "with pure p spin": {"all_electron_a_in_HSE06_MHz": -58.8, "VASP's_error_percent": {"HSE06": 5, "r²SCAN": 69, "PBEsol": 19}}, "VASP's_error_in_b_in_HSE06_percent": 2}}, "²⁵Mg": {"I": "5/2", "γ/2π_MHz/T": -2.608, "Q_barn": 0.199, "natural_abundance_percent": 10.0, "tests_on_radicals": {"with s-like spin": {"all_electron_a_in_HSE06_MHz": -177, "VASP's_error_percent": {"HSE06": 0, "r²SCAN": -6, "PBEsol": 0}}, "VASP's_error_in_b_in_HSE06_percent": 1}}}, "about_the_shells": "No symmetry was imposed on the runs. The approximate point group has those of the crystal's operations that keep the nearby atoms within 0.07 Å (0.2 Å in a flexible network, if its bonds match), and the main spins and their couplings within 15%, in HSE06 or on a mesh if one was run. Spins and tensors are averaged over it, since the supercell and its k-point often have less symmetry than the defect. Where they split like nuclei by more than that, the group found is too low. A shell is the nuclei of one element that lie about as far from the defect's middle and whose principal values match within about 5% of the largest, by symmetry or by chance. Its values are their mean, and its place, neighbours and axis are those of one of them. Only the defect's own atoms, those with the most spin and the most strongly coupled are given, and none that lies nearly as close to the defect's image in the next cell. The values are for one frozen structure, whose spin can be gathered on fewer atoms than ESR finds. A real centre that hops or tunnels between like distortions shows their average, and one on another of the host's sites may differ.", "approximate_point_group": "D4h", "shells": [{"nucleus": "¹⁸⁷Re", "count": 1, "role": "the defect's own and the one with the most spin in HSE06", "place_Å": "0.00 0.00 0.00", "neighbours": "6 O at 1.95 to 2.02 Å", "spin_on_each_atom": {"HSE06": 1.462, "DD-PBE0": 1.486, "r²SCAN": 1.426, "PBEsol": 1.345}, "spin_in_its_sphere_in_HSE06": {"s": 0.014, "p": 0.013, "d": 1.514}, "axial_b_MHz": {"HSE06": 121, "DD-PBE0": 124, "r²SCAN": 109, "PBEsol": 114}, "axis_of_b_in_HSE06": "0.00 0.00 1.00"}, {"nucleus": "¹⁷O", "count": 4, "place_Å": "1.95 0.00 0.00", "from_the_nearest_atom_with_the_most_spin_Å": 1.95, "neighbours": "1 Re at 1.95 Å and 5 Mg at 2.18 to 2.34 Å", "spin_on_each_atom": {"HSE06": 0.067, "DD-PBE0": 0.065, "r²SCAN": 0.07, "PBEsol": 0.078}, "spin_in_its_sphere_in_HSE06": {"s": 0.001, "p": 0.034}, "isotropic_a_MHz": {"HSE06": -1.85, "DD-PBE0": -2.23, "r²SCAN": -5.03, "PBEsol": -0.46}, "core's_part_of_a_in_HSE06_MHz": 3.24, "axial_b_MHz": {"HSE06": -6.55, "DD-PBE0": -6.53, "r²SCAN": -6.43, "PBEsol": -6.48}, "principal_values_in_HSE06_MHz": [-15.0, 5.93, 3.47], "axis_of_b_in_HSE06": "0.00 0.00 1.00", "quadrupole_coupling_eQVzz/h_MHz": {"HSE06": 2.57, "DD-PBE0": 2.6, "r²SCAN": 2.55, "PBEsol": 2.36}, "η_in_HSE06": 0.65}, {"nucleus": "¹⁷O", "count": 2, "place_Å": "0.00 0.00 -2.02", "from_the_nearest_atom_with_the_most_spin_Å": 2.02, "neighbours": "1 Re at 2.02 Å and 5 Mg at 2.16 to 2.26 Å", "spin_on_each_atom": {"HSE06": 0.117, "DD-PBE0": 0.113, "r²SCAN": 0.125, "PBEsol": 0.134}, "spin_in_its_sphere_in_HSE06": {"s": 0.001, "p": 0.071}, "isotropic_a_MHz": {"HSE06": -3.61, "DD-PBE0": -4.3, "r²SCAN": -8.94, "PBEsol": -1.3}, "core's_part_of_a_in_HSE06_MHz": 6.39, "axial_b_MHz": {"HSE06": 5.22, "DD-PBE0": 5.2, "r²SCAN": 4.79, "PBEsol": 5.14}, "principal_values_in_HSE06_MHz": [-8.83, -8.83, 6.83], "axis_of_b_in_HSE06": "0.00 0.00 1.00", "quadrupole_coupling_eQVzz/h_MHz": {"HSE06": -3.55, "DD-PBE0": -3.64, "r²SCAN": -3.47, "PBEsol": -3.16}, "η_in_HSE06": 0.0}, {"nucleus": "²⁵Mg", "count": 8, "place_Å": "2.15 0.00 -2.18", "from_the_nearest_atom_with_the_most_spin_Å": 3.06, "neighbours": "6 O at 2.03 to 2.19 Å", "spin_on_each_atom": {"HSE06": 0.003, "DD-PBE0": 0.002, "r²SCAN": 0.004, "PBEsol": 0.005}, "spin_in_its_sphere_in_HSE06": {"s": 0.001}, "isotropic_a_MHz": {"HSE06": -1.08, "DD-PBE0": -0.97, "r²SCAN": -1.2, "PBEsol": -1.54}, "axial_b_MHz": {"HSE06": -0.19, "DD-PBE0": -0.19, "r²SCAN": -0.19, "PBEsol": -0.21}, "principal_values_in_HSE06_MHz": [-1.46, -0.89, -0.88], "axis_of_b_in_HSE06": "0.71 0.00 -0.70", "quadrupole_coupling_eQVzz/h_MHz": {"HSE06": -2.89, "DD-PBE0": -2.9, "r²SCAN": -2.93, "PBEsol": -2.73}, "η_in_HSE06": 0.67}, {"nucleus": "¹⁷O", "count": 8, "place_Å": "4.19 0.00 -2.08", "from_the_nearest_atom_with_the_most_spin_Å": 4.68, "neighbours": "6 Mg at 2.04 to 2.14 Å", "spin_on_each_atom": {"HSE06": 0.001, "DD-PBE0": 0.001, "r²SCAN": 0.001, "PBEsol": 0.002}, "spin_in_its_sphere_in_HSE06": {"p": 0.001}, "isotropic_a_MHz": {"HSE06": -0.25, "DD-PBE0": -0.24, "r²SCAN": -0.33, "PBEsol": -0.3}, "core's_part_of_a_in_HSE06_MHz": 0.08, "axial_b_MHz": {"HSE06": -0.19, "DD-PBE0": -0.19, "r²SCAN": -0.21, "PBEsol": -0.23}, "principal_values_in_HSE06_MHz": [-0.63, -0.06, -0.05], "axis_of_b_in_HSE06": "0.85 0.00 -0.52", "quadrupole_coupling_eQVzz/h_MHz": {"HSE06": -0.27, "DD-PBE0": -0.27, "r²SCAN": -0.27, "PBEsol": -0.27}, "η_in_HSE06": 0.68}, {"nucleus": "¹⁷O", "count": 8, "place_Å": "0.00 2.09 -4.20", "from_the_nearest_atom_with_the_most_spin_Å": 4.69, "neighbours": "6 Mg at 2.03 to 2.13 Å", "spin_on_each_atom": {"HSE06": 0.001, "DD-PBE0": 0.001, "r²SCAN": 0.001, "PBEsol": 0.002}, "spin_in_its_sphere_in_HSE06": {"p": 0.001}, "isotropic_a_MHz": {"HSE06": -0.18, "DD-PBE0": -0.17, "r²SCAN": -0.26, "PBEsol": -0.24}, "core's_part_of_a_in_HSE06_MHz": 0.06, "axial_b_MHz": {"HSE06": -0.18, "DD-PBE0": -0.17, "r²SCAN": -0.2, "PBEsol": -0.22}, "principal_values_in_HSE06_MHz": [-0.55, -0.01, 0.01], "axis_of_b_in_HSE06": "0.00 -0.52 0.85", "quadrupole_coupling_eQVzz/h_MHz": {"HSE06": -0.19, "DD-PBE0": -0.19, "r²SCAN": -0.19, "PBEsol": -0.19}, "η_in_HSE06": 0.2}], "agreement_between_methods": {"about": "Each is against HSE06. The overlap is 1 − Σ|s − s′|/Σ(|s| + |s′|) over all atoms, and is 1 where their spins are the same. The counts and the mean are over the shells above that have a principal value of 5 MHz or more in HSE06, and the mean is of the changes' sizes, in the principal value whose axis lies nearest to that of HSE06's largest.", "DD-PBE0": {"overlap_of_the_atoms'_spins": 0.99, "shells_with_the_same_sign_of_a": "2 of 2", "same_strongest_shell": true, "mean_change_in_the_largest_principal_value_percent": 5}, "r²SCAN": {"overlap_of_the_atoms'_spins": 0.98, "shells_with_the_same_sign_of_a": "2 of 2", "same_strongest_shell": true, "mean_change_in_the_largest_principal_value_percent": 38}, "PBEsol": {"overlap_of_the_atoms'_spins": 0.94, "shells_with_the_same_sign_of_a": "2 of 2", "same_strongest_shell": true, "mean_change_in_the_largest_principal_value_percent": 19}}, "host_crystal": {"space_group": "Fm-3m", "primitive_cell_Å": ["2.1019 -2.1019 0.0000", "-2.1019 0.0000 -2.1019", "2.1019 2.1019 0.0000"], "supercell_matrix": [[1, 4, 5], [-1, -2, 3], [3, -2, -1]], "nearest_image_Å": 12.6}, "run_times": ["a rough start in PBEsol or PBEsol+U, an HSE06 relaxation, and the couplings in HSE06 and then in the three other methods, in VASP (160 atoms): 14,653 s on 16 vCPUs (Intel Xeon)."]}